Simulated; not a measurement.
{"formula": "CsCuPS4", "space_group": "I4/mcm", "property": "Bader charges", "method": {"name": "r²SCAN+rVV10, with Bader's analysis of the density", "program": "our DFT code", "known_error": "In our tests on over 100 crystals, our DFT code's and VASP's mean charges of an element differed by 0.01 e in the median, and by about 0.3 e at most, in perchlorates, where our DFT code's match a calculation with all the electrons."}, "notes": ["A Bader charge is not an oxidation state: in a salt it's usually smaller, and in an alloy it also counts how the atoms share the space.", "Our own script averages the atoms' charges, and gives any maximum of the density on a bond between two like atoms of a non-metal or metalloid to those atoms.", "The remaining notes are on the crystal's structure and ground state.", "Without a U, the gap in r²SCAN+rVV10 of a compound with moments on an open d shell can be several times too narrow.", "r²SCAN+rVV10 can choose the wrong magnetic order, or give one to a crystal that really has none."], "values": {"mean_charges_e": {"Cs": 0.84, "Cu": 0.72, "P": 1.6, "S": -0.79}, "mean_basin_volumes_Å3": {"Cs": 37.6, "Cu": 16.1, "P": 10.5, "S": 32.9}}, "structure": {"cell": {"a": 8.513, "c": 11.994}, "sites": [["Cs", "4a", 0, 0, 0.25], ["Cu", "4d", 0, 0.5, 0], ["P", "4b", 0, 0.5, 0.25], ["S", "16l", 0.1304, 0.6304, 0.1404]], "relaxed_in": "r²SCAN+rVV10", "starting_structure": "a calculated one from the Open Quantum Materials Database"}, "ground_state": {"method": "r²SCAN+rVV10", "program": "our DFT code", "energy_above_hull_meV_per_atom": 38, "magnetic_order": "antiferromagnetic"}, "notes_on_the_results": {"notes": ["The basins leave out 10% of the cell, where the density is under 0.001 electrons per bohr³."]}, "run_times": {"this_property": ["Our DFT code, r²SCAN+rVV10 single point with Bader charges (28 atoms, 54 k-points, spin-polarised): 31 s on 16 vCPUs (Intel Xeon)."]}}